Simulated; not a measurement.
{"formula": "Ga27As26N", "space_group": "F-43m", "property": "Bader charges", "method": {"name": "r²SCAN, with Bader's analysis of the density", "program": "our DFT code", "known_error": "In our tests on over 100 crystals, our DFT code's and VASP's mean charges of an element differed by 0.01 e in the median, and by about 0.3 e at most, in perchlorates, where our DFT code's match a calculation with all the electrons."}, "notes": ["Sites are numbered by element in the order of the structure's list, and are given only where an element's atoms differ by 0.05 e or more.", "A Bader charge is not an oxidation state: in a salt it's usually smaller, and in an alloy it also counts how the atoms share the space.", "Our own script averages the atoms' charges, and gives any maximum of the density on a bond between two like atoms of a non-metal or metalloid to those atoms."], "caution": "The crystal's structure or ground state is in some doubt; see the notes after the results.", "structure": {"cell": {"a": 16.871}, "sites": [["Ga", "4a", 0, 0, 0], ["Ga", "16e", 0.3213, 0.3213, 0.3213], ["Ga", "16e", 0.6671, 0.6671, 0.6671], ["Ga", "24f", 0.3336, 0, 0], ["Ga", "48h", 0.1663, 0.1663, 0.0005], ["As", "16e", 0.5837, 0.5837, 0.5837], ["As", "16e", 0.9167, 0.9167, 0.9167], ["As", "24g", 0.5829, 0.25, 0.25], ["As", "48h", 0.0863, 0.0863, 0.2503], ["N", "4c", 0.25, 0.25, 0.25]], "relaxed_in": "r²SCAN", "starting_structure": "a calculated one from the Open Quantum Materials Database"}, "values": {"mean_charges_e": {"Ga": 0.79, "As": -0.77, "N": -1.48}, "charges_of_unlike_sites_e": {"Ga1": 0.77, "Ga2": 0.97, "Ga3": 0.77, "Ga4": 0.76, "Ga5": 0.76}, "mean_basin_volumes_Å3": {"Ga": 16.4, "As": 28.5, "N": 16.8}}, "ground_state": {"method": "r²SCAN", "program": "our DFT code", "energy_above_hull_meV_per_atom": 34, "magnetic_order": "none"}, "notes_on_the_results": {"notes": ["The remaining notes are on the crystal's structure and ground state.", "In r²SCAN, a gap as narrow as this crystal's is often half the real one, or less."]}, "run_times": {"this_property": ["Our DFT code, r²SCAN single point with Bader charges (54 atoms, 4×4×4 k-mesh): 67 s on 16 vCPUs (AMD EPYC)."]}}